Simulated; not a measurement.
{"formula": "SrPd2S3", "space_group": "P4_12_12", "property": "relaxed structure and formation energy", "method": {"name": "r²SCAN", "program": "dft", "known_error": "On compounds other than oxides and halides in our tests, it missed measured formation enthalpies by 0.06 eV per atom and volumes by 1.6% on average. Its competing phases and elements may have used any of our builds. Put on one zero, their energies agreed within 0.13 meV per atom in nine of ten, but about one magnetic run in fifty ended in another state."}, "notes": ["The hull is built from a list of measured and predicted phases of these elements, in the same method. Most of those were relaxed by a learned potential and then loosely by DFT, which in a few left the potential's cell as it was.", "In our tests the cohesive energies of 22 transition metals missed by 0.4 eV per atom on average, and a compound carries its elements' errors in proportion.", "A label such as S1 counts that element's sites, in the structure's order.", "Our list of phases has no other structure of this formula, so none was compared.", "The gap in r²SCAN is typically 20 to 30% too narrow, by our tests."], "caution": "Some of these results are doubtful; see the notes after them.", "values": {"formation_energy_eV_per_atom": -1.035, "energy_above_hull_meV_per_atom": 97, "cohesive_energy_eV_per_atom": 4.18, "band_gap_eV": 1.11, "gap_is_direct": false, "least_direct_gap_eV": 1.33, "density_g_per_cm3": 4.76, "volume_Å3_per_atom": 23.06, "magnetic_order": "none", "dimensions_of_bonding": 3, "is_polar": false, "nearest_neighbours_Å": {"Pd–S": 2.27, "Sr–S": 3.03}, "neighbours": {"Sr": "6 S (2 at 3.03, 2 at 3.11 and 2 at 3.62 Å) [SrS₆ octahedron, uneven bonds, angles 82 to 97°]", "Pd": "4 S at 2.27 to 2.36 Å [PdS₄ square, angles 86 to 94°]", "S1": "4 Pd (2 at 2.27 and 2 at 2.28 Å)", "S2": "2 Pd at 2.35 and 2.36 Å (91° apart) and 3 Sr (1 at 3.03, 1 at 3.11 and 1 at 3.62 Å)"}, "shortest_distances_of_other_pairs_Å": {"Pd–Pd": 3.35, "Sr–Pd": 3.81}, "lowest_mixture_of_other_formulas": [{"formula": "PdS", "space_group": "P4_2/m", "share_of_atoms": 0.667, "formation_energy_eV_per_atom": -0.467, "structure_is_from": "the Materials Project"}, {"formula": "SrS", "space_group": "Fm-3m", "share_of_atoms": 0.333, "formation_energy_eV_per_atom": -2.464, "structure_is_from": "the Materials Project"}], "energy_above_that_mixture_meV_per_atom": 97}, "structure": {"cell": {"a": 6.707, "c": 12.305}, "sites": [["Sr", "4a", 0.2234, 0.2234, 0], ["Pd", "8b", -0.0057, 0.2491, 0.3754], ["S", "4a", 0.7553, 0.7553, 0], ["S", "8b", 0.1853, 0.2447, 0.7552]], "relaxed_in": "r²SCAN", "before_relaxation": {"source": "a guess, made by putting other elements into a known structure and scaling its cell", "space_group": "P4_12_12", "cell": {"a": 6.721, "c": 12.269}, "sites": [["Sr", "4a", 0.1782, 0.1782, 0], ["Pd", "8b", 0.0064, 0.2492, 0.3752], ["S", "4a", 0.7406, 0.7406, 0], ["S", "8b", 0.1631, 0.2561, 0.7468]]}}, "notes_on_the_results": {"notes": ["DFT reaches this structure both by itself and after a learned potential has taken the relaxation's first steps. No distortion of lower symmetry was looked for, except any that an order of spins or orbitals brings, so the crystal may be unstable against one.", "In a separate calculation of its elastic constants at 0 K, a strain lowered the structure's energy, so it came out mechanically unstable. These values are for it undistorted.", "The crystal's relaxation moved far from the starting structure.", "Through its 6 S, Sr shares edges with 4 Sr, and corners with 4 Sr (Sr–S–Sr 172°) and 12 Pd. Through its 4 S, Pd shares edges with 2 Pd, and corners with 6 Sr and 4 Pd (Pd–S–Pd 116 to 118°).", "The formation energy is relative to fcc Sr (ferromagnetic in r²SCAN, unlike the real metal; the moments lower that metal by about 8 meV per Sr atom), fcc Pd (ferromagnetic in r²SCAN, unlike the real metal; the moments lower that metal by about 10 meV per Pd atom) and orthorhombic S₈.", "No moments survive from a start with parallel spins.", "The band gap is indirect, from Γ to a point near k = (0.41, 0.03, 0). The least direct gap lies at a point near k = (0.33, 0, 0). Here k is in the reciprocal axes of the conventional cell."]}, "run_times": {"relaxation_and_ground_state": ["The learned potential PET-MAD, first guess at the structure, which DFT may not use (24 atoms): 13 s on 4 vCPUs (Intel Xeon).", "r²SCAN single point, 3 runs (24 atoms): from 37 s (16 k-points, spin-polarised) to 47 s (64 k-points) on 4 vCPUs (AMD EPYC), summing to 2.0 min.", "r²SCAN relaxation, 2 runs (24 atoms, 5 steps): 34 s (18 k-points) and 38 s (16 k-points) on 4 vCPUs (AMD EPYC).", "r²SCAN single point with band energies, 2 runs (24 atoms, 16 k-points): 18 s (bands at 31 k-points) and 18 s (bands at 23 k-points) on 16 vCPUs (AMD EPYC).", "r²SCAN single point with band energies, 3 runs (24 atoms, 16 k-points, bands at 10 k-points): 35 to 43 s each on 4 vCPUs (AMD EPYC), summing to 1.9 min.", "Together these used 31 vCPU-minutes."]}}